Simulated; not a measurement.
{"formula": "C16H6O8Pb2", "space_group": "C2/m", "property": "point defect", "of": {"defect": "O vacancy", "site": ["O", "8j", 0.1202, 0.1274, 0.3308]}, "method": {"name": "HSE06 supercell at one k-point, with the atoms held where r²SCAN+rVV10 left them after a search in PBEsol, and corrected for its size", "program": "VASP 6.6.1, with our DFT code for the band gap and the permittivities, and pydefect 0.10.1 for the correction", "known_error": "Seven anion vacancies' levels were 0.5 eV from measured ones on average."}, "notes": ["VASP then ran HSE06 on four of the defect's structures and on the perfect cell, with the atoms held. Those are the states that were stable in r²SCAN or might become so, and the hybrid hasn't tested any other charge. The valence-band top is the perfect cell's highest level, moved by r²SCAN's step from its k-point to the true top, and the gap of 3.3 eV is HSE06's by our DFT code. These values leave out spin–orbit coupling, which hardly changes the ground state's gap.", "In such a compound of Pb, HSE06's gap may be too wide as well as too narrow, and the levels' depths err with it.", "The remaining notes are on the crystal's structure and ground state.", "The gap in r²SCAN+rVV10 is typically 20 to 30% too narrow, by our tests."], "caution": "Some of these results are doubtful; see the notes after them.", "structure": {"cell": {"a": 9.13, "b": 18.686, "c": 4.608, "beta": 117.89}, "sites": [["Pb", "4g", 0, 0.2254, 0], ["H", "4i", 0.113, 0, 0.396], ["H", "8j", 0.0911, 0.3847, 0.7246], ["C", "4i", 0.1986, 0, 0.6556], ["C", "4i", 0.4344, 0, 0.3263], ["C", "8j", 0.1305, 0.4361, 0.8449], ["C", "8j", 0.1889, 0.1323, 0.6407], ["C", "8j", 0.2466, 0.4358, 0.1757], ["O", "8j", 0.1202, 0.1274, 0.3308], ["O", "8j", 0.2047, 0.1908, 0.7917]], "relaxed_in": "r²SCAN+rVV10", "starting_structure": "a measured one from the Crystallography Open Database"}, "values": {"host_band_gap_eV": 3.25, "stable_charges": [2, 1, 0, -1], "transition_levels": [{"charges": "+2/+1", "above_valence_band_eV": 0.57, "below_conduction_band_eV": 2.68}, {"charges": "+1/0", "above_valence_band_eV": 1.27, "below_conduction_band_eV": 1.98}, {"charges": "0/-1", "above_valence_band_eV": 3.02, "below_conduction_band_eV": 0.23}]}, "ground_state": {"method": "r²SCAN+rVV10", "program": "our DFT code", "energy_above_hull_meV_per_atom": 172, "magnetic_order": "none"}, "notes_on_the_results": {"notes": ["Charges from +2 to −2 were calculated, in a supercell of 96 atoms whose images lie 9.5 Å apart. There, at one mean-value k-point, away from Γ, VASP relaxed ten defect structures with PBEsol, and then, with r²SCAN+rVV10, the best at each charge that the defect held. A relaxation stops, often at its first step in the second functional, once it is predicted to gain under 4 meV more in the first or 8 meV in the second, and that gain is counted. One that runs out of steps may have up to 50 meV left. The size correction (after Kumagai and Oba) uses a static permittivity of 5.8 to 9.5 by axis. Of two sites it is on the one that is lowest at a charge of 0, by 0.10 eV in PBEsol. Its other charges were started only there, and on another site its levels may differ.", "As the Fermi level rises through the gap, the defect's charge goes from +2 to +1, then 0, then −1. (+2/+1) lies 0.57 eV above the valence-band top and 2.68 eV below the conduction-band bottom. (+1/0) lies 1.27 eV above the valence-band top and 1.98 eV below the conduction-band bottom. (0/−1) lies 3.02 eV above the valence-band top and 0.23 eV below the conduction-band bottom.", "Counting from the valence-band top, the study from r²SCAN+rVV10's energies, in the same gap, has (+2/+1) at 0.51 eV; (+1/0) at 1.21 eV; (0/−1) at 2.76 eV.", "At a charge of 0, its nearest C (at first 1.27 Å away) moves about 0.1 Å inwards. At a charge of −1, with one unpaired electron and 42% of the atoms' spin on two C, its nearest C (at first 1.27 Å away) moves about 0.1 Å inwards. At a charge of +1, with one unpaired electron and 83% of the atoms' spin on one C and one O, its nearest C (at first 1.27 Å away) moves by under 0.05 Å on average. At a charge of +2, its nearest C (at first 1.27 Å away) moves about 0.25 Å outwards."]}, "run_times": {"this_property": ["Our DFT code, r²SCAN single point (32 atoms, 36 k-points): 16 s on 4 vCPUs (AMD EPYC).", "Our DFT code, r²SCAN single point (32 atoms, 120 k-points): 10 s on 16 vCPUs (AMD EPYC).", "Our DFT code, r²SCAN single point with band energies, 3 runs (32 atoms, 36 k-points): from 9 s (bands at 33 k-points) to 14 s (bands at 99 k-points) on 16 vCPUs (AMD EPYC), summing to 32 s.", "Our DFT code, HSE06 single point with band energies (32 atoms, 36 k-points, bands at 1 k-point): 2.1 min on 16 vCPUs (AMD EPYC).", "Our DFT code, r²SCAN single point with band energies (32 atoms, 63 k-points, bands at 4 k-points): 6 s on 16 vCPUs (AMD EPYC).", "Our DFT code, r²SCAN DFPT Γ-point phonons, permittivity and Born charges with their ground state (32 atoms, 54 k-points, further k-points of its own for the field's response): 73 s on 16 vCPUs (AMD EPYC).", "pydefect, finite-size charge corrections, 15 runs: 2 to 4 s each on 4 vCPUs, summing to 41 s.", "Its runs, timed or not, include those on the perfect crystal, and the semilocal search for the defect's structures."]}}